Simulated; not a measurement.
{"step": "CCHCHC* → CHCHC* + C*", "face": "Rh(111)", "about": "Part of a network of reactions for the thermal atomic layer deposition of Rh on itself. The slab was cut from the crystal at rev-vdW-DF2's lattice (a = 3.811 Å), and is 6.6 Å thick, with its lowest 50% of atoms held. In rev-vdW-DF2's tests of this slab with Cl, CO and an adatom, a finer k-mesh than the energies' moved an energy of adsorption by up to 0.01 eV (0.6%), a wider cell (where the site was the same) by 0.04 eV (2.1%), and more held layers by 0.06 eV (3.0%), where the percentages are of those energies' mean size. The clean slab has no moment in rev-vdW-DF2, but r²SCAN+rVV10 has a magnetic state that is 3 meV an atom lower, which isn't used.", "method": "Plane-wave PAW DFT in our DFT code. rev-vdW-DF2 made the structures and vibrations, from starts that learned potentials proposed, and r²SCAN+rVV10, optB88-vdW and RPBE are single points on those structures. optB88-vdW is close kin to rev-vdW-DF2, so their agreement shows little, and RPBE has no dispersion, so it binds large fragments too weakly. A star marks what is adsorbed. Each fragment is alone in its cell on a clean face, where a film that grows is crowded and rough. Energies are electronic, with no zero-point energy unless they say so. The slab is Rh64, with its lowest 32 atoms held, in a cell of 1.01 nm² by 22.5 Å, with a dipole correction. Its k-mesh is 2×2 shifted for structures and 3×3 shifted for energies, which are extrapolated from a Gaussian smearing of 0.2 eV. Each energy had a search for lower electronic states. rev-vdW-DF2's also tested for a magnet, and the other methods have spin only where it found one. Wavenumbers are with the slab held still, so by the reduced mass the stretch of a bond to one of its atoms is too low, by up to about half where that atom is much the lighter. Reactants and products are each at their lowest found, and apart, from runs that aren't among those timed here. Atoms count as bonded within 1.22 times the sum of their covalent radii plus 0.1 Å, and hollows of different stacking aren't told apart.", "search": "The learned potential PET-MAD began 18 scans and 40 guesses with the bonds half made, and refined the lowest, which it also tried at 24 other places. Another learned potential climbed from 32 copies of the lowest tops. DFT tried 2 of the lowest paths, and a lower one may exist. Moves between sites and conformers are taken to be faster than the step. One calculator jumped between all these structures, which is the likely cause of any warning on its trajectory's energy.", "known_errors": ["Against 15 barriers of small molecules on Ru, Rh, Ir and NiAl, derived from measurements (three are those of functionals that match molecular beams, one of them RPBE), the mean absolute error was 0.41 eV (46% of the mean size) in rev-vdW-DF2, 0.50 (55%) in r²SCAN+rVV10, 0.35 (39%) in optB88-vdW and 0.16 (18%) in RPBE. On average rev-vdW-DF2 put the 7 from the gas 0.56 eV (77%) too low, the 5 splittings on the surface 0.29 eV (31%) too low and the 3 recombinations 0.28 eV (22%) too high. In rev-vdW-DF2, 29 differences between them of over 0.2 eV (0.87 on average) were 58% off, and 86% had the right sign. So rev-vdW-DF2 missed our pass mark (0.2 eV and 25%, with differences under 50% off and 85% right in sign). RPBE met it. Trends between faces are barely tested. No measured case had a halogen, a precursor or a large ligand, or was on Mo or a silicide.", "A random 162 steps were searched again on PET-MAD alone, about three times as hard and from another seed. In rev-vdW-DF2 its top was over 0.1 eV lower (about 14% of a typical barrier) in 24, and that much higher in 11. Only 10 of the lower ones were converged saddles that lead to the products, and those were at most 0.5 eV lower.", "As a test of the program alone, VASP made r²SCAN+rVV10 single points on the same structures for 1099 steps of smaller fragments without spin. Its barriers differed from our DFT code's by a mean 0.004 eV (0.6% of their mean size), and by at most 0.03."], "outcome": "The top is a saddle that was converged on DFT's forces, with a negative curvature along its mode. DFT relaxations from its two sides gave the structures before and after it. Those could stop at 0.05 eV/Å, so either may be a shelf and no true minimum.", "top_above_the_reactants_eV": {"rev-vdW-DF2": 1.53, "r²SCAN+rVV10": 1.54, "optB88-vdW": 1.56, "RPBE": 1.58, "range": "0.05 eV, 3% of their mean size (0.03 eV without RPBE)"}, "reaction_energy_eV": {"rev-vdW-DF2": 0.54, "r²SCAN+rVV10": 0.39, "optB88-vdW": 0.56, "RPBE": 0.59, "range": "0.20 eV, 38% of their mean size (0.17 eV without RPBE)", "signs": "agree"}, "rates": {"about": "By transition-state theory, at kT/h over the highest in free energy of the top and the two sides, with no tunnelling, diffusion or count of equivalent paths. Where two fragments meet, a constant is per site, and is to be multiplied by both coverages. The adsorbate's atoms vibrate harmonically on a rigid slab, with imaginary modes and those under 50 cm⁻¹ raised to that, which understates the entropy of what is loosely bound.", "°C": [200, 300, 400], "forward": {"rev-vdW-DF2_zero_point_change_to_the_top_eV": -0.07, "rev-vdW-DF2_prefactor_over_the_top_at_300_°C_per_s": "7.8e+12", "log10_rate_constant_per_s": {"rev-vdW-DF2": [-2.8, 0.0, 2.0], "r²SCAN+rVV10": [-2.8, 0.0, 1.9], "optB88-vdW": [-3.1, -0.3, 1.7], "RPBE": [-3.3, -0.4, 1.6], "range": [0.5, 0.4, 0.4], "range_without_RPBE": [0.3, 0.3, 0.3]}}, "backward": {"rev-vdW-DF2_zero_point_change_to_the_top_eV": -0.02, "rev-vdW-DF2_prefactor_over_the_top_at_300_°C_per_s": "6.0e+12", "log10_rate_constant_per_s": {"rev-vdW-DF2": [2.3, 4.2, 5.5], "r²SCAN+rVV10": [0.7, 2.8, 4.3], "optB88-vdW": [2.2, 4.1, 5.4], "RPBE": [2.4, 4.2, 5.5], "range": [1.7, 1.4, 1.2], "range_without_RPBE": [1.6, 1.4, 1.2]}}}, "in_rev-vdW-DF2": {"apart": {"CCHCHC*": "C to 3 Rh (×2); C to 1 Rh (×2)", "C*": "C to 3 Rh", "CHCHC*": "C to 3 Rh; C to 1 Rh; C to 2 Rh"}, "along_the_path": {"before": {"eV_against_the_top_on_the_structures_mesh": -1.53, "parting_C4–C6_Å": 1.43, "bonded": "C to 3 Rh (×2); C to 1 Rh (×2)"}, "top": {"eV_against_the_top_on_the_structures_mesh": 0.0, "parting_C4–C6_Å": 2.08, "bonded": "C to 3 Rh (×2); C to 1 Rh; C to 2 Rh"}, "after": {"eV_against_the_top_on_the_structures_mesh": -0.47, "parting_C4–C6_Å": 2.73, "bonded": "C to 3 Rh (×2); C to 1 Rh; C to 2 Rh"}}, "at_the_top": {"bonds_to_the_slab_Å": {"C1–Rh(s)": [1.94, 1.98, 2.04], "C2–Rh(s)": [2.23], "C4–Rh(s)": [2.07, 2.5], "C6–Rh(s)": [1.9, 1.95, 1.95]}, "own_bonds_Å": {"C1–C2": 1.44, "C2–H3": 1.09, "C2–C4": 1.42, "C4–H5": 1.1}, "bader_charge_e": -0.69, "bader_charges_e": {"C1": -0.33, "C2": -0.04, "H3": 0.08, "C4": -0.14, "H5": 0.08, "C6": -0.35}, "work_function_eV": {"clean": 5.43, "with_it": 4.98}, "d_band_centre_of_the_bonded_atoms_when_clean_eV": -1.77, "largest_move_of_a_slab_atom_Å": 0.16, "wavenumbers_cm-1": "418i 239 294 396 430 478 490 508 537 668 733 860 1025 1117 1190 1293 3028 3051", "structure_Å": "C1 0.00 0.00 1.24; C2 -0.68 -0.87 2.17; H3 -1.24 -0.48 3.03; C4 -0.58 -2.26 1.93; H5 -1.01 -2.95 2.66; C6 1.36 -2.37 1.18; Rh(s) -1.48 -0.82 0.10; Rh(s) 1.39 -0.77 0.07; Rh(s) -0.04 1.58 0.12; Rh(s) -0.08 -3.17 0.14; Rh(s) 2.72 -3.18 0.13"}}, "run_times": ["a search for a fragment's poses with the learned potential PET-MAD (70 atoms): 242 s on 16 vCPUs (AMD EPYC).", "a search for a step's saddles with the learned potential PET-MAD (70 atoms): 410 s on 16 vCPUs (AMD EPYC).", "rev-vdW-DF2 search for a saddle and its ends in our DFT code, with the learned potential PET-MAD choosing the steps (70 atoms): 357 s on 16 vCPUs (AMD EPYC).", "rev-vdW-DF2 relaxation of a slab in our DFT code (64 atoms): 27 s on 16 vCPUs (AMD EPYC).", "rev-vdW-DF2 single point on a slab in our DFT code, with a search for lower electronic states, 3 runs (64 to 70 atoms): 21 to 295 s each on 16 vCPUs (AMD EPYC).", "r²SCAN+rVV10 single point on a slab in our DFT code, with a search for lower electronic states, 2 runs (64 to 70 atoms): 103 to 119 s each on 16 vCPUs (AMD EPYC).", "optB88-vdW single point on a slab in our DFT code, with a search for lower electronic states, 2 runs (64 to 70 atoms): 43 to 49 s each on 16 vCPUs (AMD EPYC).", "RPBE single point on a slab in our DFT code, with a search for lower electronic states, 2 runs (64 to 70 atoms): 26 to 45 s each on 16 vCPUs (AMD EPYC).", "searches for saddles and their ends with a learned potential, and not DFT (70 atoms): 31 s on one shared H100.", "rev-vdW-DF2 force constants of an adsorbate by finite differences in our DFT code (70 atoms): 626 s on 16 vCPUs (AMD EPYC)."]}